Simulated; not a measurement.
{"formula": "Y8C3O", "space_group": "R-3m", "property": "optical response and colour of a metal", "method": {"name": "r²SCAN+rVV10", "program": "dft", "known_error": "In our tests on 21 metals, its reflectance near 633 nm missed the measured one by 4 percentage points in the median, but by 19 to 28 in copper, TiN and AuAl₂, and in an earlier test by 38 in VN."}, "notes": ["The spectrum is that of independent particles, without local fields or spin–orbit coupling. The free electrons' damping isn't calculated, but taken as 0.1 eV. The transitions between bands are smeared by 0.1 eV, and their lifetimes, which would smooth peaks and dips, are left out.", "A reflectance is a flat surface's at normal incidence, and the colour is that of its mirror reflection in daylight. They and ε are means over polarisations. The film is free-standing and has that mean ε, and the sunlight is AM1.5G. The sphere is far smaller than the wavelength, and a value for a range is a mean over photon energy. The dip is the lowest clear local minimum from 390 to 750 nm, and its place is only rough.", "Local fields would change ε most for light polarised perpendicular to its layers.", "The lowest plasmon is taken as the first energy at which ε₁ rises through zero with an ε₂ under 2, or under 5 if that zero is sharp. The strongest peak of energy loss can lie far higher. Over 8 eV ε₁ often grazes zero, so the plasmon can be many eV wide, and another zero could have counted. Its energy hasn't been tested against measurement."], "values": {"unscreened_plasma_energy_of_free_electrons_eV": 2.73, "least_unscreened_plasma_energy_over_polarisations_eV": 1.6, "polarisation_of_plasmon_and_onset": "across c", "lowest_plasmon_eV": 12.89, "interband_onset_eV": null, "reflectance_percent": {"450 nm": 29, "550 nm": 31, "633 nm": 38, "650 nm": 40}, "permittivity_at_633_nm": {"ε1": 0.78, "ε2": 8.2}, "dip_in_reflectance": {"wavelength_nm": 510, "reflectance_percent": 26}, "interband_ε2": {"0.5 eV": 26, "0.75 eV": 10, "1 eV": 15, "1.25 eV": 17, "1.5 eV": 12, "2 eV": 7.8, "3 eV": 7.1, "5 eV": 4.3}, "colour_CIELAB": {"L*": 63, "a*": 7, "b*": 4, "C*": 8}, "sunlight_absorbed_by_an_opaque_piece_percent": 58, "daylight_through_a_10_nm_film_percent": 52, "width_of_hyperbolic_range_eV": 0.0, "absorption_of_a_small_sphere_in_water_um2_per_um3": {"400 to 700 nm": 21, "700 to 1350 nm": 9.7}, "mean_interband_ε2_from_800_to_2500_nm": 15}, "structure": {"cell": {"a": 7.144, "c": 17.939}, "sites": [["Y", "6c", 0, 0, 0.2438], ["Y", "18h", 0.1653, 0.8347, 0.0913], ["C", "9d", 0.5, 0, 0.5], ["O", "3b", 0, 0, 0.5]], "relaxed_in": "r²SCAN+rVV10", "starting_structure": "a calculated one from the Alexandria database"}, "ground_state": {"method": "r²SCAN+rVV10", "program": "dft", "energy_above_hull_meV_per_atom": 29, "magnetic_order": "none"}, "notes_on_the_results": {"notes": ["The free electrons' plasma energy is 2.73 eV (3.1 across c and 1.6 along c). The plasmon is given for light polarised across c, where the crystal conducts best. That polarisation's ε₁ first rises through zero at 0.88 eV, but with an ε₂ of 14 that is too damped to count as a plasmon. The lowest zero that is sharp, or has little loss, is the plasmon at 12.89 eV.", "Up to 8 eV, the mean ε₂ of the transitions between bands has local peaks of 18 at 1.2 eV, 7.5 at 3.1 eV and 6.4 at 6.3 eV. For light polarised across c, the ε₂ of the transitions between bands is already over 1 at 0.3 eV, the lowest energy that is looked at, so no onset is given. A clear window, in which it stays under 1 just above the plasmon, is looked for only where the plasmon lies under 5 eV.", "At 633 nm, by axis, ε is −0.45 + 6.1i across c and 3.2 + 12i along c. Depending on the polarisation, it reflects 36% across c and 42% along c, a contrast of 6 points.", "Between 0.5 and 5 eV, a small sphere of it in water absorbs with its most prominent peak at 1.97 eV, where its cross-section for each volume is 23 μm² per μm³ and ε is −0.33 + 6.1i for the polarisation that absorbs most. By 5 eV that cross-section has risen further, to 50. The sphere's plasmon needs ε₁ near −3.5 and a small ε₂.", "From 1.10 eV to 2.00 eV, ε₁ is negative for one polarisation and positive for another, and that is the widest of several such stretches. But to count as hyperbolic it has to be larger in size than ε₂ in both, and no such range is 0.05 eV wide. Within that stretch it comes nearest at 1.43 eV, where ε is −5.0 + 12i across c and 7.4 + 17i along c."]}, "run_times": {"this_property": ["r²SCAN+rVV10 single point with independent-particle optics (12 atoms, 6×6×6 k-mesh, 115 empty bands): 23 min on 4 vCPUs (AMD EPYC)."]}}